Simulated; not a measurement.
{"molecule": "SeCl4", "what": "The cross section and rate for the ionisation of selenium tetrachloride by electrons, with its polarisability, in the gas", "formula": "Cl4Se", "about": "Each species is calculated as one molecule in vacuum, in its lowest form found. Molecules are chosen to fill series, and some have never been made.", "series": ["The ions of MCl4, in the gas", "The ions of SeX4, in the gas", "The ions of SeClₙ, in the gas"], "method": {"structure": "The lowest form found of the neutral, a singlet, from starts that the learned potential OrbMol-v2 proposed. It was relaxed in ωB97X-D3(BJ), in PySCF.", "cross_section": "The binary-encounter-Bethe (BEB) model of Kim and Rudd (Phys. Rev. A 50, 3954), a formula with no fitted constant, on the binding and kinetic energies of Hartree–Fock orbitals from PySCF 2.15.1. Those are in def2-TZVP. The level with the largest share (93%) of the orbital that ωB97X-D3(BJ)'s ion lacks is moved to ωB97M-V's vertical ionisation energy, as is any that lies above that, and the others keep Hartree–Fock's energies, which are often too deep. The rates depend strongly on those levels, so they're rougher than the peak. It's the total over all the ions that a collision gives, but leaves out excitation followed by autoionisation. Orbitals of like energies are listed together. Atoms beyond Ne have that basis uncontracted, and SBKJC core potentials, after Huo and Kim (Chem. Phys. Lett. 319, 576). Ionisation from those cores is left out.", "on_G₀W₀'s_levels": "The same sum, on ωB97X-D3(BJ)'s orbitals in that basis, with their binding energies from PySCF's G₀W₀ (density-fitted, by analytic continuation), and with no level moved. Each estimates a band of the photoelectron spectrum, without spin–orbit coupling, though beyond about 20 eV a real band often breaks up into satellites. Levels that DFT puts deeper than 40 eV only keep DFT's energies, and are marked so. A level's make-up is Löwdin's, in the free atoms' orbitals.", "dipole_and_polarisability": "ωB97M-V without its VV10 term, in PySCF, with all electrons in x2c-TZVPPall and diffuse functions. The polarisability is the electronic part alone, from the dipole in small static fields."}, "checks_against_measurements": ["On 13 measured peak cross sections of main-group molecules (etchants, CO2 and halides of Si, Ga, Ge and Sn), BEB on Hartree–Fock's levels is off by a mean of 1.54 Å² (20.6%), and it misses the limits that were set beforehand (20% in values, 50% in their differences, and 85% of those with the right sign). Its mean signed error is -9.8%, and its largest is 3.71 Å². Its differences between related molecules are 38% off, and 10 of the 11 that are clearly not zero have the right sign. On those 13, BEB on G₀W₀'s levels is off by 22.7%, and misses the limits too. On 7 more (alcohols, oxides of nitrogen and C2H2), which are too few to judge, the two are off by 12.5% and 20.6%, or 16.1% and 19.5% with a rough value for SiMe4.", "The rates, and the cross sections away from the peak, aren't checked.", "On 240 measured photoelectron bands up to 20 eV, of 50 small closed-shell molecules with no metal (matched in order), G₀W₀ is off by a mean of 0.24 eV (1.6%) and at most 1.0 eV, which passes the limit of 3% that was set beforehand. On 58 measured first bands of closed shells, many with heavy atoms, G₀W₀ is off by a mean of 0.15 eV (1.3%) and at most 0.5 eV, which passes the limit of 3% that was set beforehand. Radicals' aren't checked.", "On 16 measured polarisabilities (of hydrides, halides, three metallocenes and OsO4), ωB97M-V is off by a mean of 0.31 Å³ (3.6%), which passes the limit of 6% that was set beforehand, as do its trends. It had no case like this one, so this counts as unchecked."], "vertical_ionisation_energy_eV": {"ωB97M-V": 10.36, "PBE0-D3(BJ)": 10.3, "r²SCAN-D4": 10.25, "B2GP-PLYP-D3(BJ)": 10.39, "CCSD(T)": 10.36}, "Hartree–Fock_orbitals_[binding_eV,kinetic_eV,electrons]": [[10.9, 25.3, 2, "moved to the ionisation energy"], [12.1, 24.9, 4], [12.4, 23.6, 4], [14.0, 24.0, 4], [14.4, 23.5, 2], [14.9, 22.1, 2], [17.1, 19.1, 4], [17.7, 21.0, 2], [25.3, 17.4, 2], [29.3, 14.5, 4], [31.4, 14.9, 2], [34.0, 10.9, 2]], "BEB_cross_section_Å²": {"12 eV": 0.231, "15 eV": 1.86, "20 eV": 5.58, "30 eV": 10.7, "50 eV": 14.8, "70 eV": 15.5, "100 eV": 14.9, "200 eV": 11.5, "500 eV": 6.59, "1000 eV": 3.95}, "its_peak": {"eV": 70, "Å²": 15.5}, "BEB_rate_coefficient_for_Maxwellian_electrons_m³_per_s": {"kT = 2 eV": {"value": 2.6e-16, "with_the_methods'_highest_and_lowest_ionisation_energies": [2.6e-16, 2.7e-16]}, "kT = 3 eV": {"value": 2.6e-15, "with_the_methods'_highest_and_lowest_ionisation_energies": [2.6e-15, 2.6e-15]}, "kT = 5 eV": {"value": 1.9e-14, "with_the_methods'_highest_and_lowest_ionisation_energies": [1.9e-14, 1.9e-14]}, "kT = 10 eV": {"value": 1.1e-13, "with_the_methods'_highest_and_lowest_ionisation_energies": [1.1e-13, 1.1e-13]}}, "on_G₀W₀'s_levels": {"G₀W₀_levels_[binding_eV,kinetic_eV,electrons,make-up]": [[10.5, 25.8, 2, "84% Cl 3p"], [11.2, 25.2, 4, "100% Cl 3p"], [11.4, 23.8, 4, "98% Cl 3p"], [12.9, 24.0, 4, "98% Cl 3p"], [13.4, 23.7, 2, "94% Cl 3p"], [13.7, 21.9, 2, "99% Cl 3p"], [15.8, 19.2, 4, "54% Cl 3p, 34% Se 4p"], [16.6, 21.1, 2, "60% Cl 3p, 29% Se 4p"], [22.2, 17.8, 2, "57% Cl 3s, 30% Se 4s"], [24.8, 14.6, 4, "86% Cl 3s"], [26.7, 15.0, 2, "87% Cl 3s"], [29.0, 10.8, 2, "46% Cl 3s, 42% Se 4s"]], "BEB_cross_section_Å²": {"12 eV": 0.507, "15 eV": 2.83, "20 eV": 7.19, "30 eV": 12.9, "50 eV": 17.3, "70 eV": 17.8, "100 eV": 16.9, "200 eV": 12.9, "500 eV": 7.3, "1000 eV": 4.35}, "its_peak": {"eV": 66, "Å²": 17.9}, "BEB_rate_coefficient_for_Maxwellian_electrons_m³_per_s": {"kT = 2 eV": 3.9e-16, "kT = 3 eV": 3.6e-15, "kT = 5 eV": 2.5e-14, "kT = 10 eV": 1.3e-13}, "agreement": "Its first level, at 10.48 eV, is 1% above ωB97M-V's vertical ionisation energy without its spin–orbit shift. Its peak is 15% above that on Hartree–Fock's levels, and its rate at kT = 3 eV is 39% above theirs."}, "in_ωB97M-V": {"dipole_moment_D": 0.3, "mean_polarisability_Å³": 14.9}, "atoms_in_ωB97X-D3(BJ)_Å": "Se 0.000 0.000 0.000; Cl -0.247 -2.250 -0.425; Cl 0.263 2.251 0.413; Cl -0.129 -0.374 2.085; Cl -2.031 0.327 -0.520", "run_times": ["ωB97X-D3(BJ) relaxations of a neutral species, with its vibrations, and its single points in four functionals and with spin–orbit coupling, and its ions at that structure, its Hartree–Fock orbitals and its dipole in small fields, in PySCF (5 atoms): 859 s on 4 vCPUs (AMD EPYC).", "ωB97X-D3(BJ) single points of a neutral and its cation, with the neutral's Hartree–Fock orbitals and G0W0 levels, in PySCF (5 atoms): 97 s on 4 vCPUs (AMD EPYC)."]}